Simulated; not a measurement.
{"formula": "Ba2N2S", "space_group": "C2/c", "property": "a calculation that gave no result", "of": {"calculation": "magnetocrystalline anisotropy", "settings": {"functional": "r2SCAN", "self-consistent": false}}, "method": {"name": "magnetocrystalline anisotropy, for the crystal as relaxed in r²SCAN+rVV10", "program": "dft"}, "notes": ["The remaining notes are on the crystal's structure and ground state.", "r²SCAN+rVV10 can choose the wrong magnetic order, or give one to a crystal that really has none."], "caution": "The crystal's structure or ground state is in some doubt; see the notes after the results.", "structure": {"cell": {"a": 14.892, "b": 4.409, "c": 7.55, "beta": 102.65}, "sites": [["Ba", "8f", 0.129, 0.2136, 0.137], ["N", "8f", 0.2275, 0.3522, 0.5248], ["S", "4e", 0, 0.7184, 0.25]], "relaxed_in": "r²SCAN+rVV10", "starting_structure": "a calculated one from the Alexandria database"}, "ground_state": {"method": "r²SCAN+rVV10", "program": "dft", "energy_above_hull_meV_per_atom": 32, "magnetic_order": "antiferromagnetic"}, "notes_on_the_results": {"notes": ["The anisotropy is not settled, since second variation couldn't be solved, and self-consistent runs alone aren't made for an order of so low a symmetry. The finest k-mesh has 40 points, with a smearing of 0.05 eV.", "The remaining notes are on the crystal's structure and ground state.", "In its magnetic order, a distortion shifts atoms by up to 0.01 Å, which is averaged out in the structure that is given.", "Where a spin is spread over several atoms, as here, the gap in r²SCAN+rVV10 was typically about half of HSE06's in our tests."]}, "run_times": {"this_calculation": ["r²SCAN single point with force-theorem magnetic anisotropy, stopped by an error (20 atoms, 40 k-points, spin-polarised): 3.7 min on 16 vCPUs (AMD EPYC).", "r²SCAN single point (20 atoms, 40 k-points, spin-polarised): 21 s on 16 vCPUs (AMD EPYC).", "pymatgen, Ewald sums of magnetic dipoles: 1 s on 4 vCPUs (AMD EPYC).", "Together these used 65 vCPU-minutes."]}}